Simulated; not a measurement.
{"formula": "RbInS2", "space_group": "C2/c", "property": "relaxed structure and formation energy", "method": {"name": "r²SCAN+rVV10", "program": "our DFT code", "known_error": "On compounds with a large volume per atom in our tests, it missed measured formation enthalpies by 0.06 eV per atom and volumes by 1.7% on average. Its competing phases and elements may have used one too. Put on one zero, their energies agreed within 0.13 meV per atom in nine of ten, but about one magnetic run in fifty ended in another state."}, "notes": ["A learned potential took the relaxation's first steps, and DFT finished it. No distortion of lower symmetry was looked for, except any that an order of spins or orbitals brings, so the crystal may be unstable against one.", "The hull is built from a list of measured and predicted phases of these elements, in the same method. Most of those were relaxed by a learned potential and then loosely by DFT, which in a few left the potential's cell as it was.", "A label such as Rb1 counts that element's sites, in the structure's order.", "The formation energy is relative to bcc Rb, fcc In and orthorhombic S₈.", "The gap in r²SCAN+rVV10 is typically 20 to 30% too narrow, by our tests."], "structure": {"cell": {"a": 11.079, "b": 11.079, "c": 15.595, "beta": 100.26}, "sites": [["Rb", "8f", 0.035, 0.1876, 0.3874], ["Rb", "8f", 0.2156, 0.4384, 0.1133], ["In", "8f", 0.1017, 0.1882, 0.6594], ["In", "8f", 0.1469, 0.4367, 0.8408], ["S", "4e", 0, 0.428, 0.25], ["S", "4e", 0, 0.9471, 0.25], ["S", "8f", 0.0467, 0.3129, 0.9391], ["S", "8f", 0.2031, 0.0627, 0.5623], ["S", "8f", 0.2404, 0.1878, 0.2495]], "relaxed_in": "r²SCAN+rVV10", "before_relaxation": {"source": "a measured one from the Crystallography Open Database", "space_group": "C2/c", "cell": {"a": 11.065, "b": 11.064, "c": 15.58, "beta": 100.24}, "sites": [["Rb", "8f", 0.0349, 0.1875, 0.3878], ["Rb", "8f", 0.2155, 0.4381, 0.1122], ["In", "8f", 0.1018, 0.1883, 0.6598], ["In", "8f", 0.1467, 0.4367, 0.8404], ["S", "4e", 0, 0.4285, 0.25], ["S", "4e", 0, 0.9464, 0.25], ["S", "8f", 0.0467, 0.3128, 0.938], ["S", "8f", 0.2034, 0.0625, 0.5638], ["S", "8f", 0.2412, 0.1878, 0.2498]]}}, "values": {"formation_energy_eV_per_atom": -1.177, "energy_above_hull_meV_per_atom": 0, "cohesive_energy_eV_per_atom": 3.58, "band_gap_eV": 2.69, "gap_is_direct": true, "least_direct_gap_eV": 2.69, "density_g_per_cm3": 3.73, "volume_Å3_per_atom": 29.43, "magnetic_order": "none", "dimensions_of_bonding": 3, "is_polar": false, "nearest_neighbours_Å": {"In–S": 2.46, "Rb–S": 3.31}, "neighbours": {"Rb1": "8 S (6 at 3.31 to 3.40 and 2 at 3.98 to 4.00 Å) and 2 Rb at 3.91 and 3.93 Å", "Rb2": "8 S (6 at 3.32 to 3.48 and 2 at 3.98 to 4.02 Å), 2 Rb at 3.91 and 3.93 Å and 2 In at 4.01 Å", "In1 and In2": "4 S at 2.46 to 2.47 Å [InS₄ tetrahedron, angles 105 to 112°]", "S1, S2 and S5": "2 In at 2.47 Å (105° apart) and 4 Rb at 3.40 to 3.48 Å", "S3 and S4": "2 In at 2.46 to 2.47 Å (104 to 106° apart) and 4 Rb (2 at 3.31 to 3.33 and 2 at 3.98 to 4.02 Å)"}, "shortest_distances_of_other_pairs_Å": {"In–In": 3.89}, "lowest_mixture_of_other_formulas": [{"formula": "Rb4In2S5", "space_group": "P-1", "share_of_atoms": 0.55, "formation_energy_eV_per_atom": -1.239, "structure_is_from": "the Materials Project"}, {"formula": "RbIn3S5", "space_group": "P2/m", "share_of_atoms": 0.45, "formation_energy_eV_per_atom": -0.971, "structure_is_from": "the Materials Project"}], "energy_above_that_mixture_meV_per_atom": -58}, "measured": ["Measured at an unlisted temperature: a = 11.065 Å, b = 11.064 Å, c = 15.580 Å and β = 100.24° (Huang et al., Journal of Solid State Chemistry 178, 2128, 2005; COD 1535651). The relaxed volume is 0.3% larger. In the measured cell, the relaxed fractional coordinates put every atom within 0.03 Å of its measured place.", "Measured: volume 29.33 Å³/atom (diffraction)."], "notes_on_the_results": {"notes": ["Through its 4 S, each In shares corners with 4 In (In–S–In 104 to 106°). That count leaves out Rb.", "Only estimates put some other structures of this formula higher, so one may still be lower. They rest partly on a stored DFT result in ABINIT's r²SCAN, shifted by a fit to the scale of our DFT code's r²SCAN+rVV10, and partly on structures that a learned potential relaxed, and DFT didn't. The nearest are in space groups I4/mcm, R-3m and Pna2_1, and are estimated to lie about 30, 55 and 65 meV per atom higher.", "The relaxed crystal is itself among the listed phases, one from the Materials Project, and the Materials Project or the COD lists a sample in its space group.", "No moments survive from a start with parallel spins.", "The band gap is direct, at Γ. The valence bands are as high at a point near k = (0.13, 0.13, −0.04), to within 0.01 eV. Here k is in the reciprocal axes of the conventional cell."]}, "run_times": {"relaxation_and_ground_state": ["The learned potential PET-MAD, first guess at the structure, which DFT may not use (32 atoms): 13 s on 4 vCPUs (AMD EPYC).", "Our DFT code, r²SCAN+rVV10 single point, 2 runs (32 atoms): 16 s (48 k-points) and 18 s (12 k-points, spin-polarised) on 16 vCPUs.", "Our DFT code, r²SCAN+rVV10 relaxation (32 atoms, 12 k-points, 5 steps): 12 s on 16 vCPUs (AMD EPYC).", "Our DFT code, r²SCAN+rVV10 single point with band energies, 5 runs (32 atoms, 12 k-points): from 7 s (bands at 6 k-points) to 45 s (bands at 15 k-points) on 16 vCPUs, summing to 2.0 min.", "Together these used 46 vCPU-minutes."]}}